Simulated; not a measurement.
{"formula": "MnInSn2S5", "space_group": "P2_1", "property": "band gap and magnetic moments under pressure", "method": {"name": "r²SCAN+rVV10, from cells of slightly less and more volume with the shape and atoms relaxed, at 0 K", "program": "dft", "known_error": "In our tests of r²SCAN on nine mostly stiff crystals without moments, the gap's dE/d ln V was on average 1.0 eV from the measured one and its dE/dP 7 meV per GPa, though a soft crystal's error per GPa can be many times that, and those tests say nothing of a magnet's slopes."}, "notes": ["The slopes leave out spin–orbit coupling, which can change them.", "The remaining notes are on the crystal's structure and ground state.", "Without a U, the gap in r²SCAN+rVV10 of a compound with moments on an open d shell can be several times too narrow.", "r²SCAN+rVV10 can choose the wrong magnetic order, or give one to a crystal that really has none."], "caution": "The crystal's structure or ground state is in some doubt; see the notes after the results.", "structure": {"cell": {"a": 3.763, "b": 13.589, "c": 8.516, "beta": 96.21}, "sites": [["Mn", "2a", 0.201, 0, 0.3165], ["In", "2a", 0.3214, 0.3311, 0.8965], ["Sn", "2a", 0.0934, 0.668, 0.8284], ["Sn", "2a", 0.1866, 0.5224, 0.3141], ["S", "2a", 0.1755, 0.6956, 0.1278], ["S", "2a", 0.1793, 0.9589, 0.0509], ["S", "2a", 0.2733, 0.1103, 0.5274], ["S", "2a", 0.2946, 0.4037, 0.6096], ["S", "2a", 0.4183, 0.2895, 0.2078]], "relaxed_in": "r²SCAN+rVV10", "starting_structure": "a calculated one from the Alexandria database"}, "values": {"gap_slope_with_pressure_meV_per_GPa": -98.7, "gap_slope_with_log_volume_eV": 2.45, "least_direct_gap_slope_with_log_volume_eV": 1.88, "log_moment_slope_with_log_volume": 0.01, "hydrostatic_bulk_modulus_GPa": 24.8}, "ground_state": {"method": "r²SCAN+rVV10", "program": "dft", "energy_above_hull_meV_per_atom": 111, "band_gap_eV": 0.34, "band_gap_with_spin_orbit_eV": 0.33, "magnetic_order": "antiferromagnetic"}, "notes_on_the_results": {"notes": ["With 1% less and more volume (steps of 0.01 in ln V), and the shape and atoms relaxed, in the same magnetic order, the pressure changes by +0.26 and −0.24 GPa, which is a bulk modulus of 24.8 GPa. Each 1% of volume changes a by 0.17%, b by 0.50% and c by 0.37%, and the angles too.", "The r²SCAN+rVV10 gap changes by −24 meV when squeezed and by +25 meV when stretched, so dE/d ln V is 2.45 eV and dE/dP is −98.7 meV per GPa.", "The least direct gap changes by −18 meV when squeezed and by +19 meV when stretched, so its dE/d ln V is 1.88 eV and its dE/dP is −75.6 meV per GPa.", "The integral of the spin density's size, which is 0.49 μB per atom, changes by −0.01% when squeezed and by 0.00% when stretched, so d ln m/d ln V is 0.01.", "The remaining notes are on the crystal's structure and ground state.", "The crystal's relaxation began in space group Cmc2_1 with 18 atoms in the primitive cell, and didn't keep that symmetry.", "Against the structure on which the magnetic orders were first compared, the lowest one's relaxation strains the crystal by up to 6.0% and shifts atoms by up to 0.90 Å."]}, "run_times": {"this_property": ["r²SCAN+rVV10 relaxation in a fixed cell, 9 runs (36 atoms, 48 k-points, spin-polarised): from 58 s (1 step) to 3.6 min (6 steps) on 16 vCPUs, summing to 20 min.", "r²SCAN+rVV10 single point with band energies, 3 runs (36 atoms, 48 k-points, bands at 24 k-points, spin-polarised): 46 s to 2.6 min each on 16 vCPUs, summing to 4.8 min.", "Together these used 6.6 vCPU-hours."]}}